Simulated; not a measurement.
{"formula": "BaAgSb", "space_group": "P6_3/mmc", "property": "vacancy", "of": {"defect": "Sb vacancy", "ends_as": "Ag on Sb's site beside a vacancy of Ag", "charge": 0}, "method": {"name": "r²SCAN+rVV10 supercell, relaxed in a fixed cell", "program": "dft", "known_error": "In 25 pure metals the vacancy's energy was 0.3 eV from the measured one on average and up to 1.1 eV off, and five vacancies other than O's in compounds with a gap were 0.2 to 1.1 eV too low; no alloy or metallic compound was checked, and of magnetic compounds only two oxides, whose O vacancies were 0.3 and 0.9 eV too high."}, "notes": ["It is in a supercell of 60 atoms that repeats every 12.5 Å.", "In the compound the chemical potential of Sb is at most its element's, and wherever it is lower, the vacancy costs less by as much.", "Only the neutral defect was calculated, though in a crystal with a gap a charged one may cost less.", "The values leave out spin–orbit coupling.", "The remaining notes are on the crystal's structure and ground state.", "With spin–orbit coupling a gap in r²SCAN+rVV10 is usually too narrow, so it needn't be nearer the real one than the gap without."], "caution": "Some of these results are doubtful; see the notes after them.", "values": {"formation_energy_with_its_atom_put_in_its_element_eV": 2.92, "the_same_with_no_atom_moved_eV": 3.88, "element_as": "rhombohedral Sb (space group R-3m)", "change_of_net_moment_muB": null}, "structure": {"cell": {"a": 4.843, "c": 9.202}, "sites": [["Ba", "2a", 0, 0, 0], ["Ag", "2c", "1/3", "2/3", 0.25], ["Sb", "2d", "1/3", "2/3", 0.75]], "relaxed_in": "r²SCAN+rVV10", "starting_structure": "a calculated one from the Materials Project"}, "ground_state": {"method": "r²SCAN+rVV10", "program": "dft", "energy_above_hull_meV_per_atom": 0, "magnetic_order": "none"}, "notes_on_the_results": {"notes": ["The energy with no atom moved is rough, since it adds the gain by relaxing as found on the relaxation's coarser k-points.", "Relaxing moves the nearest atoms: 3 Ag by between 2.60 Å inwards and 0.03 Å outwards. One Ag atom moves into the empty site and leaves its own, so the defect is an antisite beside a vacancy of Ag. The distances that shorten by 0.4 Å or more, to under 3.6 Å, are 2 Ag–Ag from 4.84 to 2.73 Å and 2 Ag–Ba from 6.05 to 3.46 Å.", "It has a moment of 0.78 μB. This cell's electrons don't divide between the spins in whole numbers, as a lone defect's would, so its moment is unsure. The crystal's gap in r²SCAN+rVV10 is 0.26 eV, and the vacancy leaves 1.0 empty states in it, about 0.1 eV above the valence band (from −0.3 to 0.4 eV in this cell). Its filled levels lie in the valence band or near it, so any electrons that it frees lie that low, which doesn't rule out a deep donor.", "The final run's finer k-points raised the vacancy's energy by 0.13 eV, which is included. A learned potential (PET-OMat) gave DFT its first guess, and found no other low minimum by pushing the atoms around this vacancy. The potential also relaxed nearby atoms of other elements into the empty site. Only its lowest result was a further starting structure for DFT, with one Ag moved in from 2.8 Å away. That led to the lowest form. No run began with a new bond between the anions around the site that the Ag left, which might lower the form with the moved Ag. A form with the site still empty could persist behind a barrier, which wasn't calculated. Such a search can miss a still lower form. Also relaxed: the same site from its first guess, 0.95 eV higher (its largest move is Ag's 0.05 Å and its highest filled level lies about 0.2 eV above the valence band).", "The remaining notes are on the crystal's structure and ground state.", "In r²SCAN+rVV10, a gap as narrow as this crystal's is often half the real one, or less."]}, "run_times": {"this_property": ["The learned potential PET-OMat, relaxations of a supercell with a vacancy (59 atoms, 1 defect position): 28 s on 16 vCPUs (Intel Xeon).", "r²SCAN+rVV10 relaxation in a fixed cell, 2 runs (59 atoms, 9 k-points): 58 s (5 steps) and 2.4 min (spin-polarised, 4 steps) on 16 vCPUs (AMD EPYC).", "r²SCAN+rVV10 single point, 4 runs (59 atoms, spin-polarised): from 1.9 min (9 k-points) to 3.6 min (3×3×3 k-mesh) on 16 vCPUs (AMD EPYC), summing to 9.3 min.", "r²SCAN+rVV10 single point, 2 runs (6 atoms): 9 s (90 k-points) and 16 s (270 k-points) on 4 vCPUs (AMD EPYC).", "r²SCAN+rVV10 relaxation in a fixed cell, 3 runs (9 k-points): from 70 s (59 atoms, spin-polarised, 2 steps) to 2.9 min (60 atoms, 4 steps) on 16 vCPUs, summing to 5.3 min.", "r²SCAN+rVV10 single point, 2 runs (59 atoms, 9 k-points, spin-polarised): 4.3 to 12 min each on 4 vCPUs (Intel Xeon).", "r²SCAN+rVV10 single point, 4 runs (59 atoms, spin-polarised): from 6.0 min to 15 min (both of those: 9 k-points) on 16 vCPUs (Intel Xeon), summing to 42 min.", "Together these used 17 vCPU-hours.", "Its runs, timed or not, include those on the perfect crystal, but not any shared ones behind its element's energy.", "Besides those, the learned potential PET-OMat, relaxations with an atom of another element moved into the empty site: 6 min on 16 vCPUs (AMD EPYC), for 64 vacancies at once."]}}